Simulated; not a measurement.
{"formula": "BaCa2SbAs", "space_group": "P4mm", "property": "Bader charges", "method": {"name": "r²SCAN+rVV10, with Bader's analysis of the density", "program": "our DFT code", "known_error": "In our tests on over 100 crystals, our DFT code's and VASP's mean charges of an element differed by 0.01 e in the median, and by about 0.3 e at most, in perchlorates, where our DFT code's match a calculation with all the electrons."}, "notes": ["A Bader charge is not an oxidation state: in a salt it's usually smaller, and in an alloy it also counts how the atoms share the space.", "Our own script averages the atoms' charges, and gives any maximum of the density on a bond between two like atoms of a non-metal or metalloid to those atoms.", "The values leave out spin–orbit coupling.", "The remaining notes are on the crystal's structure and ground state.", "The gap in r²SCAN+rVV10 is typically 20 to 30% too narrow, by our tests."], "values": {"mean_charges_e": {"Ba": 1.37, "Ca": 1.38, "Sb": -2.06, "As": -2.07}, "mean_basin_volumes_Å3": {"Ba": 34.7, "Ca": 16.6, "Sb": 70.0, "As": 58.0}}, "structure": {"cell": {"a": 5.236, "c": 7.182}, "sites": [["Ba", "1a", 0, 0, 0], ["Ca", "2c", 0.5, 0, 0.4251], ["Sb", "1b", 0.5, 0.5, 0.1577], ["As", "1a", 0, 0, 0.5668]], "relaxed_in": "r²SCAN+rVV10", "starting_structure": "a calculated one from the Alexandria database"}, "ground_state": {"method": "r²SCAN+rVV10", "program": "our DFT code", "energy_above_hull_meV_per_atom": 120, "magnetic_order": "none"}, "run_times": {"this_property": ["Our DFT code, r²SCAN+rVV10 single point with Bader charges (5 atoms, 192 k-points): 8 s on 4 vCPUs (AMD EPYC)."]}}